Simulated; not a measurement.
{"series": "dissociative adsorption, as the site changes (reaction: AsH₃(g) → AsH₂* + H*; crystal: Ge; face: (001)-2×1; cover of the other sites: none)", "what_changes": "the site", "about": "These values are gathered from the members' own records, and the series may have further members that aren't given here. A pair of members is compared in the methods that have both. The methods disagree on it if two put it in opposite orders, each by more than any stated margin, and it's otherwise too close to tell if one is within that margin. Signs are counted likewise. A percentage is null where the mean size is within the margin. Agreement between methods doesn't show that they're right.", "quantities": [{"quantity": "the barrier from the lowest earlier minimum on the surface to the saddle, in eV", "methods_and_checks": ["Plane-wave PAW DFT on slabs in the DFT code, with no zero-point terms. A learned potential proposed the structures, r²SCAN+rVV10 converged them, and any other method is a single point on those. This sort of step missed our check against measurements. Against 3 measured activation energies of hydrides' and HCl's sticking on Si(001) and Ge(001), with zero-point terms added and the lowest of our mechanisms for each, r²SCAN+rVV10 was off by 0.33 eV on average (98% of their mean size), and too low in each. On the same structures the error was 0.26 eV (77%) in HSE06-D3(BJ), 0.21 eV (62%) in rev-vdW-DF2, 0.19 eV (57%) in RPBE. An apparent activation energy of sticking is only a rough measure of the saddle's energy from the gas. RPBE has no dispersion term, so can put a state that dispersion binds, as it does a large adsorbed molecule, far too high. The methods' agreement is therefore also counted without it."], "members": [{"member": "at neighbouring atoms of two dimers in one row (bare Ge and bare Ge)", "r²SCAN+rVV10": 0.42, "HSE06-D3(BJ)": 0.52, "rev-vdW-DF2": 0.45, "RPBE": 0.47}, {"member": "at the two atoms of one dimer (bare Ge and bare Ge)", "r²SCAN+rVV10": 0.7, "HSE06-D3(BJ)": 0.8, "rev-vdW-DF2": 0.72, "RPBE": 0.72}], "agreement": {"margin": 0.03, "all methods but RPBE": {"on_each_member's_sign": {"agree": 2, "disagree": 0}, "on_each_pair's_order": {"agree": 1, "disagree": 0}}, "all methods": {"on_each_member's_sign": {"agree": 2, "disagree": 0}, "on_each_pair's_order": {"agree": 1, "disagree": 0}}, "HSE06-D3(BJ) against r²SCAN+rVV10": {"on_each_member's_sign": {"agree": 2, "disagree": 0}, "on_each_pair's_order": {"agree": 1, "disagree": 0}, "mean_difference": 0.1, "mean_absolute_difference_as_percent_of_the_mean_size": 17.9, "mean_absolute_difference_in_changes_between_members_as_percent_of_their_mean_size": 0.0}, "rev-vdW-DF2 against r²SCAN+rVV10": {"on_each_member's_sign": {"agree": 2, "disagree": 0}, "on_each_pair's_order": {"agree": 1, "disagree": 0}, "mean_difference": 0.025, "mean_absolute_difference_as_percent_of_the_mean_size": 4.5, "mean_absolute_difference_in_changes_between_members_as_percent_of_their_mean_size": 3.6}, "RPBE against r²SCAN+rVV10": {"on_each_member's_sign": {"agree": 2, "disagree": 0}, "on_each_pair's_order": {"agree": 1, "disagree": 0}, "mean_difference": 0.035, "mean_absolute_difference_as_percent_of_the_mean_size": 6.3, "mean_absolute_difference_in_changes_between_members_as_percent_of_their_mean_size": 10.7}}}, {"quantity": "the largest rise on the whole way from the reactants to the products, any desorption included, in eV", "methods_and_checks": ["Plane-wave PAW DFT on slabs in the DFT code, with no zero-point terms. A learned potential proposed the structures, r²SCAN+rVV10 converged them, and any other method is a single point on those. This sort of step missed our check against measurements. Against 3 measured activation energies of hydrides' and HCl's sticking on Si(001) and Ge(001), with zero-point terms added and the lowest of our mechanisms for each, r²SCAN+rVV10 was off by 0.33 eV on average (98% of their mean size), and too low in each. On the same structures the error was 0.26 eV (77%) in HSE06-D3(BJ), 0.21 eV (62%) in rev-vdW-DF2, 0.19 eV (57%) in RPBE. An apparent activation energy of sticking is only a rough measure of the saddle's energy from the gas. RPBE has no dispersion term, so can put a state that dispersion binds, as it does a large adsorbed molecule, far too high. The methods' agreement is therefore also counted without it."], "members": [{"member": "at neighbouring atoms of two dimers in one row (bare Ge and bare Ge)", "r²SCAN+rVV10": 0.42, "HSE06-D3(BJ)": 0.52, "rev-vdW-DF2": 0.45, "RPBE": 0.47}, {"member": "at the two atoms of one dimer (bare Ge and bare Ge)", "r²SCAN+rVV10": 0.7, "HSE06-D3(BJ)": 0.8, "rev-vdW-DF2": 0.72, "RPBE": 0.72}], "agreement": {"margin": 0.03, "all methods but RPBE": {"on_each_member's_sign": {"agree": 2, "disagree": 0}, "on_each_pair's_order": {"agree": 1, "disagree": 0}}, "all methods": {"on_each_member's_sign": {"agree": 2, "disagree": 0}, "on_each_pair's_order": {"agree": 1, "disagree": 0}}, "HSE06-D3(BJ) against r²SCAN+rVV10": {"on_each_member's_sign": {"agree": 2, "disagree": 0}, "on_each_pair's_order": {"agree": 1, "disagree": 0}, "mean_difference": 0.1, "mean_absolute_difference_as_percent_of_the_mean_size": 17.9, "mean_absolute_difference_in_changes_between_members_as_percent_of_their_mean_size": 0.0}, "rev-vdW-DF2 against r²SCAN+rVV10": {"on_each_member's_sign": {"agree": 2, "disagree": 0}, "on_each_pair's_order": {"agree": 1, "disagree": 0}, "mean_difference": 0.025, "mean_absolute_difference_as_percent_of_the_mean_size": 4.5, "mean_absolute_difference_in_changes_between_members_as_percent_of_their_mean_size": 3.6}, "RPBE against r²SCAN+rVV10": {"on_each_member's_sign": {"agree": 2, "disagree": 0}, "on_each_pair's_order": {"agree": 1, "disagree": 0}, "mean_difference": 0.035, "mean_absolute_difference_as_percent_of_the_mean_size": 6.3, "mean_absolute_difference_in_changes_between_members_as_percent_of_their_mean_size": 10.7}}}, {"quantity": "the saddle's energy from the gas, in eV", "methods_and_checks": ["Plane-wave PAW DFT on slabs in the DFT code, with no zero-point terms. A learned potential proposed the structures, r²SCAN+rVV10 converged them, and any other method is a single point on those. This sort of step missed our check against measurements. Against 3 measured activation energies of hydrides' and HCl's sticking on Si(001) and Ge(001), with zero-point terms added and the lowest of our mechanisms for each, r²SCAN+rVV10 was off by 0.33 eV on average (98% of their mean size), and too low in each. On the same structures the error was 0.26 eV (77%) in HSE06-D3(BJ), 0.21 eV (62%) in rev-vdW-DF2, 0.19 eV (57%) in RPBE. An apparent activation energy of sticking is only a rough measure of the saddle's energy from the gas. RPBE has no dispersion term, so can put a state that dispersion binds, as it does a large adsorbed molecule, far too high. The methods' agreement is therefore also counted without it."], "members": [{"member": "at neighbouring atoms of two dimers in one row (bare Ge and bare Ge)", "r²SCAN+rVV10": -0.4, "HSE06-D3(BJ)": -0.45, "rev-vdW-DF2": -0.17, "RPBE": 0.28}, {"member": "at the two atoms of one dimer (bare Ge and bare Ge)", "r²SCAN+rVV10": -0.12, "HSE06-D3(BJ)": -0.17, "rev-vdW-DF2": 0.1, "RPBE": 0.51}], "agreement": {"margin": 0.03, "all methods but RPBE": {"on_each_member's_sign": {"agree": 1, "disagree": 1}, "on_each_pair's_order": {"agree": 1, "disagree": 0}}, "all methods": {"on_each_member's_sign": {"agree": 0, "disagree": 2}, "on_each_pair's_order": {"agree": 1, "disagree": 0}}, "HSE06-D3(BJ) against r²SCAN+rVV10": {"on_each_member's_sign": {"agree": 2, "disagree": 0}, "on_each_pair's_order": {"agree": 1, "disagree": 0}, "mean_difference": -0.05, "mean_absolute_difference_as_percent_of_the_mean_size": 19.2, "mean_absolute_difference_in_changes_between_members_as_percent_of_their_mean_size": 0.0}, "rev-vdW-DF2 against r²SCAN+rVV10": {"on_each_member's_sign": {"agree": 1, "disagree": 1}, "on_each_pair's_order": {"agree": 1, "disagree": 0}, "mean_difference": 0.225, "mean_absolute_difference_as_percent_of_the_mean_size": 86.5, "mean_absolute_difference_in_changes_between_members_as_percent_of_their_mean_size": 3.6}, "RPBE against r²SCAN+rVV10": {"on_each_member's_sign": {"agree": 0, "disagree": 2}, "on_each_pair's_order": {"agree": 1, "disagree": 0}, "mean_difference": 0.655, "mean_absolute_difference_as_percent_of_the_mean_size": 251.9, "mean_absolute_difference_in_changes_between_members_as_percent_of_their_mean_size": 17.9}}}, {"quantity": "the adsorption energy, in eV", "methods_and_checks": ["Plane-wave PAW DFT on slabs in the DFT code, with no zero-point terms. A learned potential proposed the structures, r²SCAN+rVV10 converged them, and any other method is a single point on those. This sort of step missed our check against measurements. Against 3 measured activation energies of hydrides' and HCl's sticking on Si(001) and Ge(001), with zero-point terms added and the lowest of our mechanisms for each, r²SCAN+rVV10 was off by 0.33 eV on average (98% of their mean size), and too low in each. On the same structures the error was 0.26 eV (77%) in HSE06-D3(BJ), 0.21 eV (62%) in rev-vdW-DF2, 0.19 eV (57%) in RPBE. An apparent activation energy of sticking is only a rough measure of the saddle's energy from the gas. RPBE has no dispersion term, so can put a state that dispersion binds, as it does a large adsorbed molecule, far too high. The methods' agreement is therefore also counted without it."], "members": [{"member": "at neighbouring atoms of two dimers in one row (bare Ge and bare Ge)", "r²SCAN+rVV10": -0.82, "HSE06-D3(BJ)": -0.97, "rev-vdW-DF2": -0.62, "RPBE": -0.2}, {"member": "at the two atoms of one dimer (bare Ge and bare Ge)", "r²SCAN+rVV10": -0.82, "HSE06-D3(BJ)": -0.97, "rev-vdW-DF2": -0.62, "RPBE": -0.2}], "agreement": {"margin": 0.03, "all methods but RPBE": {"on_each_member's_sign": {"agree": 2, "disagree": 0}, "on_each_pair's_order": {"agree": 0, "disagree": 0, "too_close_to_tell": 1}}, "all methods": {"on_each_member's_sign": {"agree": 2, "disagree": 0}, "on_each_pair's_order": {"agree": 0, "disagree": 0, "too_close_to_tell": 1}}, "HSE06-D3(BJ) against r²SCAN+rVV10": {"on_each_member's_sign": {"agree": 2, "disagree": 0}, "on_each_pair's_order": {"agree": 0, "disagree": 0, "too_close_to_tell": 1}, "mean_difference": -0.15, "mean_absolute_difference_as_percent_of_the_mean_size": 18.3, "mean_absolute_difference_in_changes_between_members_as_percent_of_their_mean_size": null}, "rev-vdW-DF2 against r²SCAN+rVV10": {"on_each_member's_sign": {"agree": 2, "disagree": 0}, "on_each_pair's_order": {"agree": 0, "disagree": 0, "too_close_to_tell": 1}, "mean_difference": 0.2, "mean_absolute_difference_as_percent_of_the_mean_size": 24.4, "mean_absolute_difference_in_changes_between_members_as_percent_of_their_mean_size": null}, "RPBE against r²SCAN+rVV10": {"on_each_member's_sign": {"agree": 2, "disagree": 0}, "on_each_pair's_order": {"agree": 0, "disagree": 0, "too_close_to_tell": 1}, "mean_difference": 0.62, "mean_absolute_difference_as_percent_of_the_mean_size": 75.6, "mean_absolute_difference_in_changes_between_members_as_percent_of_their_mean_size": null}}}, {"quantity": "the reaction energy, in eV", "methods_and_checks": ["Plane-wave PAW DFT on slabs in the DFT code, with no zero-point terms. A learned potential proposed the structures, r²SCAN+rVV10 converged them, and any other method is a single point on those. This sort of step missed our check against measurements. Against 3 measured activation energies of hydrides' and HCl's sticking on Si(001) and Ge(001), with zero-point terms added and the lowest of our mechanisms for each, r²SCAN+rVV10 was off by 0.33 eV on average (98% of their mean size), and too low in each. On the same structures the error was 0.26 eV (77%) in HSE06-D3(BJ), 0.21 eV (62%) in rev-vdW-DF2, 0.19 eV (57%) in RPBE. An apparent activation energy of sticking is only a rough measure of the saddle's energy from the gas. RPBE has no dispersion term, so can put a state that dispersion binds, as it does a large adsorbed molecule, far too high. The methods' agreement is therefore also counted without it."], "members": [{"member": "at neighbouring atoms of two dimers in one row (bare Ge and bare Ge)", "r²SCAN+rVV10": -1.54, "HSE06-D3(BJ)": -1.6, "rev-vdW-DF2": -1.2, "RPBE": -0.79}, {"member": "at the two atoms of one dimer (bare Ge and bare Ge)", "r²SCAN+rVV10": -1.76, "HSE06-D3(BJ)": -1.83, "rev-vdW-DF2": -1.39, "RPBE": -1.01}], "agreement": {"margin": 0.03, "all methods but RPBE": {"on_each_member's_sign": {"agree": 2, "disagree": 0}, "on_each_pair's_order": {"agree": 1, "disagree": 0}}, "all methods": {"on_each_member's_sign": {"agree": 2, "disagree": 0}, "on_each_pair's_order": {"agree": 1, "disagree": 0}}, "HSE06-D3(BJ) against r²SCAN+rVV10": {"on_each_member's_sign": {"agree": 2, "disagree": 0}, "on_each_pair's_order": {"agree": 1, "disagree": 0}, "mean_difference": -0.065, "mean_absolute_difference_as_percent_of_the_mean_size": 3.9, "mean_absolute_difference_in_changes_between_members_as_percent_of_their_mean_size": 4.5}, "rev-vdW-DF2 against r²SCAN+rVV10": {"on_each_member's_sign": {"agree": 2, "disagree": 0}, "on_each_pair's_order": {"agree": 1, "disagree": 0}, "mean_difference": 0.355, "mean_absolute_difference_as_percent_of_the_mean_size": 21.5, "mean_absolute_difference_in_changes_between_members_as_percent_of_their_mean_size": 13.6}, "RPBE against r²SCAN+rVV10": {"on_each_member's_sign": {"agree": 2, "disagree": 0}, "on_each_pair's_order": {"agree": 1, "disagree": 0}, "mean_difference": 0.75, "mean_absolute_difference_as_percent_of_the_mean_size": 45.5, "mean_absolute_difference_in_changes_between_members_as_percent_of_their_mean_size": 0.0}}}]}